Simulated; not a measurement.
{"formula": "Ca3ZnCoO6", "space_group": "C2/c", "property": "effective masses", "method": {"name": "r²SCAN+U without spin–orbit coupling or phonons, as the bare bands' conductivity masses, averaged over each edge's carriers at 300 K", "program": "The DFT code and BoltzTraP2 26.3.1"}, "notes": ["A carrier's mass is the harmonic mean over directions.", "The distance to the next band is the least at one k-point, among the states within 0.1 eV of the edge.", "The moments are held in their order, which a real crystal may have lost at 300 K. Another order, even of nearly the same energy, can halve or double a heavy mass.", "Values are capped at 50 mₑ. A heavier mass is only rough, and the interpolation's noise can make it far too light.", "These masses can depend strongly on the U, and with the same U two codes differed by a quarter in one of our tests. Real carriers in such a crystal may hop as small polarons, which are left out.", "Coordinates of k are in the reciprocal axes of the conventional cell.", "The remaining notes are on the crystal's structure and ground state.", "The crystal's structure is within 0.1 Å of space group R-3c.", "In our tests on oxides, the gap in r²SCAN with a U missed measured ones by 0.5 eV on average, and was about as often too wide as too narrow.", "r²SCAN+U can choose the wrong magnetic order, or give one to a crystal that really has none.", "With a U, an order of the d orbitals can distort a crystal far more than it really does."], "caution": "Some of these results are doubtful; see the notes after them.", "structure": {"cell": {"a": 8.734, "b": 9.015, "c": 6.344, "beta": 92.37}, "sites": [["Ca", "4e", 0, 0.1152, 0.25], ["Ca", "8f", 0.1832, 0.4322, 0.3848], ["Zn", "4e", 0, 0.7474, 0.25], ["Co", "4c", 0.25, 0.25, 0], ["O", "8f", 0.0677, 0.3517, 0.0486], ["O", "8f", 0.1301, 0.0852, 0.9197], ["O", "8f", 0.2294, 0.3152, 0.7141]], "relaxed_in": "r²SCAN+U (U = 2.3 eV on Co)", "starting_structure": "a guess, made by putting other elements into another crystal's structure, and relaxing or resizing it with learned potentials"}, "values": {"electron_mass_mₑ": 11, "electron_masses_by_direction_mₑ": {"along b": 7.2, "normal to the bc plane": 8.7, "along c": "over 50"}, "electron_density_of_states_mass_mₑ": 9.1, "effective_density_of_conduction_states_at_300_K_per_cm3": 6.9e+20, "conduction_bottom_at": "Γ", "distance_to_the_next_conduction_band_of_its_spin_eV": 0.43, "hole_mass_mₑ": 3.4, "hole_masses_by_direction_mₑ": {"at 10° from [101]": 1.6, "at 24° from c": 6.0, "along b": 9.5}, "hole_density_of_states_mass_mₑ": 6.5, "effective_density_of_valence_states_at_300_K_per_cm3": 4.1e+20, "valence_top_at": "near k = (0.53, 0.18, 0.35)", "distance_to_the_next_valence_band_of_its_spin_eV": 0.03}, "ground_state": {"method": "r²SCAN+U", "program": "dft", "energy_above_hull_meV_per_atom": 3, "magnetic_order": "antiferromagnetic"}, "notes_on_the_results": {"notes": ["Electrons, whose edge lies at Γ: 7.15 mₑ along b, 8.68 normal to the bc plane and 91 along c, with a harmonic mean of 11.3. Their density-of-states mass, with all bands and valleys, is 9.11 mₑ. At the edge's own wavevector, the next band of its spin lies 0.53 eV higher. Among the states within 0.1 eV of the edge, that vertical distance falls to about 0.43 eV.", "The valence band comes within 0.02 eV of its top at a point near k = (0.53, 0.18, 0.35) too.", "The gap of these bands, 1.56 eV, is well under HSE06's, 2.80, but HSE06 can overstate the gaps of such compounds, so either may be the nearer.", "The remaining notes are on the crystal's structure and ground state.", "The crystal's relaxation began in space group R-3c with 22 atoms in the primitive cell, and didn't keep that symmetry."], "on_the_method": {"known_error": "We have no test on magnets or on bands as narrow as its electrons' and holes', whose masses depend strongly on the functional and the U, and whose real carriers often hop as small polarons."}}, "run_times": {"this_property": ["r²SCAN+U single point with band energies, 6 runs (22 atoms, 150 k-points, spin-polarised): from 32 s (bands at 1 k-point) to 78 s (bands at 320 k-points) on 16 vCPUs (AMD EPYC), summing to 6.2 min.", "BoltzTraP2, band interpolation and Boltzmann transport (22 atoms, 16 bands, 665 irreducible k-points): 19 s on 4 vCPUs (Intel Xeon).", "Together these used 1.7 vCPU-hours."]}}